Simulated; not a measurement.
{"formula": "VO(PO4)", "space_group": "P4_2/mbc", "property": "spin–orbit splittings at the band edges", "method": {"name": "r²SCAN with spin–orbit coupling", "program": "dft", "known_error": "In our tests on 11 semiconductors with no atom heavier than tellurium, r²SCAN's split-off energies were typically 5% under the measured ones (in Carrier and Wei, arXiv:cond-mat/0403409), while its gaps are usually too narrow, and its spin splittings have had only one test against measurement (Sakano et al., arXiv:1205.3005)."}, "notes": ["The bands, and so the gap, were made self-consistent with spin–orbit coupling, with no atom moved.", "The crystal has an inversion, which with time reversal keeps every level twofold, so no band's spins are split.", "The remaining notes are on the crystal's structure and ground state.", "In our tests on thirteen oxides of pentavalent V, the gap in r²SCAN was from 13% narrower than the measured one to 30% wider, and more often wider."], "values": {"r²SCAN_gap_without_the_coupling_eV": 2.12, "r²SCAN_gap_with_the_coupling_eV": 2.12, "valence_top_at": "Γ", "conduction_bottom_at": "Γ", "valence_spin_splitting_meV": 0, "valence_spin_splitting_coefficient_α_eV_Å": 0, "conduction_spin_splitting_meV": 0, "conduction_spin_splitting_coefficient_α_eV_Å": 0}, "structure": {"cell": {"a": 9.094, "c": 8.648}, "sites": [["V", "8h", 0.092, 0.2492, 0], ["P", "4b", 0, 0, 0.25], ["P", "4d", 0, 0.5, 0.25], ["O", "8h", 0.2528, 0.3092, 0], ["O", "16i", 0.0042, 0.6378, 0.149], ["O", "16i", 0.0968, 0.0992, 0.1495]], "relaxed_in": "r²SCAN", "starting_structure": "a calculated one from the Materials Project"}, "ground_state": {"method": "r²SCAN", "program": "dft", "energy_above_hull_meV_per_atom": 11, "magnetic_order": "none"}, "notes_on_the_results": {"notes": ["Without the coupling, neither edge is a threefold level that lies clear of the other bands, so no split-off energy is given.", "The remaining notes are on the crystal's structure and ground state.", "The crystal lies 11 meV per atom above another structure of this formula, a measured one (COD 1526138) in space group Pnma."]}, "run_times": {"this_property": ["r²SCAN+SOC single point with band energies (56 atoms, 3×3×3 k-mesh, with a search for the band edges over many further k-points): 42 s on 16 vCPUs (AMD EPYC)."]}}